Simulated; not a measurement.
{"formula": "La3Ag2Si4", "space_group": "C2/m", "property": "orbital make-up of the electronic states", "method": {"name": "r²SCAN, with Löwdin's projections of the states", "program": "our DFT code", "known_error": "In our tests on 61 crystals, our DFT code and VASP agreed within 0.05 eV on a centre and 1 point on a share nine times in ten, but another choice of orbitals often changes a share by 10 to 60% of itself, and typically moves a centre by 0.1 eV, or by 0.3 for an early metal's d and 0.7 for a metal's p."}, "notes": ["Our DFT code projects the states on free atoms' orbitals, made orthogonal by Löwdin's method, and our own script averages over energy, so counts and shares are approximate.", "A shell's centre is the mean energy of the middle 80% of its filled states, over all its element's atoms, and its marks are the means around their 10% and 90% points. Its count includes its share of the bonds, so a formally empty shell has one too.", "Energies are from the Fermi level, and states are counted down to −12 eV, or −17 for La 5d and Si 3p. A shell may have gaps between its marks, so its centre is a mean and needn't be a level. Weight in a distant band can pull a mark far out, and the centre too.", "Densities of states are of both spins, and are converged to about 5%, except beside narrow peaks and in dips. Those at the Fermi level are averaged over about 0.1 eV, so beside a steep edge they take in its tail.", "The rest of the states lies in shells that aren't named, such as most elements' outer s, or in no orbital, as between the atoms. Most metals' empty p shells aren't projected on, so their neighbours' counts and shares take in part of that weight.", "The d shell of La is wide enough to take in part of the neighbours' states, so its weight in the filled states and at the Fermi level can be too high.", "The f shell of La is empty in the free atom, so its count is mixed in from other states, and its weight in the filled states and at the Fermi level depends much on the projection."], "structure": {"cell": {"a": 11.373, "b": 4.328, "c": 8.568, "beta": 100.56}, "sites": [["La", "2a", 0, 0, 0], ["La", "4i", 0.3372, 0, 0.3289], ["Ag", "4i", 0.3865, 0, 0.7205], ["Si", "4i", 0.0566, 0, 0.3957], ["Si", "4i", 0.2793, 0, 0.9515]], "relaxed_in": "r²SCAN", "starting_structure": "a calculated one from the Alexandria database"}, "values": {"filled_shells": {"La 5d": {"electrons_per_atom": 2.2, "centre_eV": -2.27, "lower_mark_eV": -7.1, "upper_mark_eV": -0.4}, "La 4f": {"electrons_per_atom": 0.2, "centre_eV": -1.85, "lower_mark_eV": -5.8, "upper_mark_eV": -0.3}, "Ag 4d": {"electrons_per_atom": 9.7, "centre_eV": -5.61, "lower_mark_eV": -6.4, "upper_mark_eV": -4.6}, "Si 3p": {"electrons_per_atom": 3.0, "centre_eV": -2.67, "lower_mark_eV": -6.4, "upper_mark_eV": -0.8}}, "states_at_the_fermi_level_per_eV_per_atom": 0.51, "mean_states_per_eV_per_atom_in_ranges_from_the_fermi_level": {"−1.5 to 0 eV": 0.53, "−0.3 to 0 eV": 0.34, "0 to 0.3 eV": 0.43, "0 to 1.5 eV": 0.44}, "shares_at_the_fermi_level_percent": {"La 5d": 66, "Si 3p": 16, "La 4f": 4, "Ag 4d": 3, "the rest": 10}, "states_at_the_fermi_level_per_eV_per_atom_of_its_element": {"La 5d": 1.02, "La 4f": 0.068, "Ag 4d": 0.061, "Si 3p": 0.19}}, "ground_state": {"method": "r²SCAN", "program": "our DFT code", "energy_above_hull_meV_per_atom": 4, "magnetic_order": "none"}, "notes_on_the_results": {"notes": ["Within 1.5 eV of the Fermi level the density of states, per eV and atom and averaged over about 0.1 eV, is highest (1.02) at the upper end of that range. Within 1.5 eV of the Fermi level it is lowest (0.21) at +0.85 eV."]}, "run_times": {"this_property": ["Our DFT code, r²SCAN single point with density of states (9 atoms, 405 k-points, 2,048-point k-mesh for the density of states): 37 s on 16 vCPUs (AMD EPYC)."]}}